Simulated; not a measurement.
{"formula": "Sb2Se3", "space_group": "Pnma", "property": "point defect", "of": {"defect": "Si on Sb's site", "site": ["Sb", "4c", 0.3552, 0.25, 0.9615]}, "method": {"name": "r²SCAN+rVV10 supercell at one k-point, searched from several starting structures in PBEsol, corrected for its size, and set against HSE06's band edges, with the energies of the states that are stable or nearly so from a larger supercell of 120 atoms", "program": "VASP 6.6.1, with our DFT code for the band edges and the permittivity, and pydefect 0.10.1 for the correction", "known_error": "This sort of defect wasn't checked systematically, but donors' levels deeper than 0.1 eV were 0.4 eV from measured ones on average, and anion vacancies' 0.6 eV; formation energies were 0.5 eV off for Schottky and Frenkel pairs, nearly all in halides, and a like calculation of neutral oxygen vacancies was 0.8 eV off; those tests had no larger supercell."}, "notes": ["Only the nearest neighbours are listed, so longer bonds may be left out. An element's sites are numbered in the order in which the structure lists them.", "The remaining notes are on the crystal's structure and ground state.", "Without spin–orbit coupling, a narrow gap in r²SCAN+rVV10 of a compound of Sb, Te, Hg or Tl can be too wide as well as too narrow."], "caution": "Some of these results are doubtful; see the notes after them.", "values": {"host_band_gap_eV": 1.41, "stable_charges": [1, -1], "transition_levels": [{"charges": "+1/-1", "above_valence_band_eV": 0.96, "below_conduction_band_eV": 0.45}], "formation_energy_with_fermi_level_at_valence_band_top_eV": {"+1": 0.25, "0": 1.36, "-1": 2.17}, "formation_energy_with_fermi_level_in_mid_gap_eV": 0.96, "growth_for_these_energies": {"favours_the_defect": "most", "chemical_potentials_from_elements_at_0_K_eV": {"Si": -0.55, "Sb": 0.0}, "in_equilibrium_with": ["elemental Sb", "solid SiSe₂ (structure by analogy)"]}, "capture_of_a_carrier": {"charge_before": -1, "captures": "hole", "zero_phonon_line_eV": 0.8, "relaxation_energy_eV": 0.45, "mean_phonon_energy_meV": 21, "huang_rhys_factor": 21.5, "classical_barrier_to_nonradiative_capture_eV": 0.07, "emission_peak_if_radiative_eV": null, "emission_width_at_300_K_eV": null}}, "structure": {"cell": {"a": 12.011, "b": 3.989, "c": 11.603}, "sites": [["Sb", "4c", 0.0302, 0.25, 0.1709], ["Sb", "4c", 0.3552, 0.25, 0.9615], ["Se", "4c", 0.0531, 0.25, 0.6287], ["Se", "4c", 0.2104, 0.25, 0.306], ["Se", "4c", 0.3721, 0.25, 0.5542]], "relaxed_in": "r²SCAN+rVV10", "starting_structure": "a measured one from the Crystallography Open Database"}, "ground_state": {"method": "r²SCAN+rVV10", "program": "our DFT code", "energy_above_hull_meV_per_atom": 0, "magnetic_order": "none"}, "notes_on_the_results": {"notes": ["Charges from +1 to −1 were calculated, in a supercell of 60 atoms whose images lie 11.6 Å apart. There, at one mean-value k-point, away from Γ, VASP relaxed 55 defect structures with PBEsol, and then, with r²SCAN+rVV10, the best at each charge that the defect held. A relaxation stops, often at its first step in the second functional, once it is predicted to gain under 4 meV more in the first or 8 meV in the second, and that gain is counted. One that runs out of steps may have up to 50 meV left. The size correction (after Kumagai and Oba) uses a static permittivity of 13 to 111 by axis. Each of two sites of Sb had its own search through the charges. The numbers here are for the site Sb2, on which the defect costs least in r²SCAN+rVV10, to within 0.05 eV, at a charge of +1.", "Aligned by the mean electrostatic potential, HSE06's valence-band top lies 0.17 eV below r²SCAN+rVV10's, and its conduction-band bottom 0.15 eV above r²SCAN+rVV10's, whose gap is 1.08 eV with the supercell's settings. These values leave out spin–orbit coupling, which narrows the ground state's gap by 0.08 eV. Unless it is said below, a deep level stays put while those edges move, so its depth changes by that edge's shift.", "With r²SCAN+rVV10, VASP also relaxed the states that are stable or nearly so in a larger supercell, of 120 atoms whose images lie 16.7 Å apart, and corrected them likewise. That changed their energies by −0.03 eV at +1, −0.05 eV at 0 and −0.01 eV at −1. The results include those changes, while the structures, the relaxation that follows a capture and any other state's energy are the first cell's. Counting from the valence-band top, the first cell alone gave (+1/−1) at 0.95 eV.", "The level (+1/−1) takes more than one electron at once (negative U), and there the charge 0 lies 0.16 eV higher.", "At a charge of −1, it has 5 Se at 2.43 to 3.03 Å, where Sb had 5 Se at 2.60 to 2.99 Å. At a charge of +1, it has 4 Se at 2.26 to 2.35 Å, where Sb had 5 Se at 2.60 to 2.99 Å (of which 1 Se is now 3.75 Å away), and lies 1.0 Å off the site, and one Se atom has moved 0.9 Å towards the defect's site.", "At a charge of −1 the defect can capture a hole from the valence-band top, which frees 0.80 eV. The atoms then move, by 5.8 amu^½ Å in mass-weighted distance, and give 0.45 eV to phonons, so the emission peaks at 0.35 eV. Of that relaxation, 0.09 eV is the correction for the cell's size, mostly for the ions' polarisation beyond it. The motion and its forces are only those within the cell. By the forces that set off that motion, the phonons' mean energy is 21 meV, and so the Huang–Rhys factor is 22. That makes the band 0.23 eV wide at half its height in the cold, and 0.37 eV at 300 K. The two states' parabolas cross 0.07 eV up, which is the classical barrier to capture without light. Any error in HSE06's gap passes into these energies. This capture is at the level (0/−1), 0.80 eV above the valence-band top and 0.61 eV below the conduction-band bottom. That isn't among the levels above, since the state at a charge of 0 misses being stable by 0.16 eV where it comes nearest. In that state, with one unpaired electron and 36% of the atoms' spin on one Si, it has 5 Se at 2.32 to 2.73 Å, where Sb had 5 Se at 2.60 to 2.99 Å, and lies 0.5 Å off the site. Stiff modes rule the phonons' mean energy, so the Huang–Rhys factor is a lower bound. By these energies so much of what the capture frees goes to phonons that it would hardly give light, so its peak and width are only for information. In our tests in GaN, this method's emission peaks were 0.15 to 0.9 eV too low.", "Not every starting structure settled in the search for a distortion that traps an electron at a charge of +1, so a lower state at a charge of 0 may have been missed.", "The levels on the other site are only for information, and are from r²SCAN+rVV10's energies in the first supercell, counted from HSE06's valence-band top. On Sb1 it costs 0.08 eV more in mid-gap, and has (+3/+1) at 0.46 eV; (+1/−1) at 0.88 eV.", "The functionals r²SCAN+rVV10, HSE06 and DD-RSH-CAM agree that this defect can turn positive (a donor level) or negative (an acceptor level), and that it is stable at a charge of +1 and −1. A level counts here however deep it is, and needn't dope the crystal. The one level that can be compared is (+1/−1): r²SCAN+rVV10, HSE06 and DD-RSH-CAM put it 68%, 74% and 78% of the way up their gaps, and differ by 10% of the gap. These results aren't independent: each hybrid starts from r²SCAN+rVV10's structures and spins and tries no other charge, and r²SCAN+rVV10 takes HSE06's band edges.", "Across a series of dopants on Sb's site in this crystal, r²SCAN+rVV10, HSE06 and DD-RSH-CAM mostly agree on the trend of the levels that all three give as values. Among 8 dopants, 13 pairs of those levels have the same charges and lie at least 5% of the gap apart in some functional, and all three put 12 of these pairs in the same order. That leaves out any level that one of them doesn't settle, on which they may agree less. On whether a dopant can turn positive, negative, both or neither anywhere in the gap, they agree for 10 of the 10 whose stable charges all three give."]}, "run_times": {"this_property": ["Our DFT code, r²SCAN single point (20 atoms, 20 k-points): 16 s on 4 vCPUs (AMD EPYC).", "Our DFT code, r²SCAN single point (20 atoms, 84 k-points): 13 s on 16 vCPUs (AMD EPYC).", "Our DFT code, r²SCAN single point with band energies, 3 runs (20 atoms, 20 k-points): from 10 s (bands at 41 k-points) to 18 s (bands at 59 k-points) on 16 vCPUs (AMD EPYC), summing to 44 s.", "Our DFT code, r²SCAN single point with band energies (20 atoms, 32 k-points, bands at 4 k-points): 24 s on 4 vCPUs (AMD EPYC).", "Our DFT code, HSE06 single point with band energies (20 atoms, 32 k-points, bands at 4 k-points): 4.3 min on 32 vCPUs (AMD EPYC).", "Our DFT code, r²SCAN DFPT Γ-point phonons, permittivity and Born charges with their ground state (20 atoms, 40 k-points, 240-point k-mesh for the density and further k-points of its own for the field's response): 8.1 min on 16 vCPUs (AMD EPYC).", "Our DFT code, r²SCAN DFPT Γ-point phonons with their ground state (20 atoms, 162 k-points): 3.9 min on 16 vCPUs (AMD EPYC).", "pydefect, finite-size charge corrections, 57 runs: 2 to 4 s each on 4 vCPUs, summing to 2.2 min.", "Its runs, timed or not, include those on the perfect crystal, and any on an element, but not those behind its hull of competing phases."]}}